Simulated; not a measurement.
{"formula": "CoPd2", "space_group": "I4/mmm", "property": "phonon-limited electrical resistivity", "method": {"name": "Harmonic phonons and their coupling to each spin's electrons by linear response in PBEsol, without spin–orbit coupling, and then the Boltzmann equation with the spins held in the ground state's order, whose result our own script scales to the converged plasma energies", "program": "dft", "known_error": "It leaves out magnons and disorder of the spins, and in our tests it gave 0.24 to 0.79 times the measured resistivities of seven magnets that are ordered at 300 K, and Fe's current a polarisation of 21%, against 77% measured in a film (arXiv:2412.20531)."}, "notes": ["Its metals are perfectly ordered here, and a real alloy of them may not be. The resistivity is the ordered model's. Scattering by disorder is left out, and can far outweigh the phonons', so the disordered alloy's may be many times higher.", "The mesh of phonons stands for a supercell 11 Å wide.", "The resistivity that is given without an axis is the inverse of the conductivity's mean over directions, any mean free path is a mean too, and each plasma energy a root mean square.", "The current is shared between the spins by Ziman's formula, as if only phonons scattered, and no collision flipped a spin.", "Magnons and disorder of the spins are left out. They add to the resistivity and mix the two spins' currents, the more so the nearer the ordering temperature is, which isn't calculated here.", "A magnet's phonons are interpolated plainly, with no correction from the mesh for the Fermi surface, which can put λ a fifth or more off.", "These numbers are for spins that are held in order, which can itself make directions differ. If the real crystal orders only below 300 K, or not at all, then at 300 K its current isn't polarised, and any disordered moments may scatter more than the phonons do.", "It's in PBEsol since we don't run r²SCAN's linear response on magnets.", "The remaining notes are on the crystal's structure and ground state.", "r²SCAN can give a metal moments that are too large, or that the real one lacks, and can choose the wrong order."], "caution": "Some of these results are doubtful; see the notes after them.", "values": {"resistivity_300K_microohm_cm": 3.1, "resistivity_by_axis_300K_microohm_cm": {"a": 3.0, "c": 3.4}, "current_weighted_mean_free_path_300K_nm": 56, "currents_spin_polarisation_towards_the_majority_percent": 84, "largest_size_of_that_polarisation_along_any_direction_percent": 89, "carriers_by_spin": {"majority": {"plasma_energy_eV": 5.1, "states_at_fermi_level_per_eV_per_atom": 0.18, "electron_phonon_coupling_lambda": 0.1, "transport_electron_phonon_coupling": 0.093}, "minority": {"plasma_energy_eV": 4.1, "states_at_fermi_level_per_eV_per_atom": 0.79, "electron_phonon_coupling_lambda": 0.7, "transport_electron_phonon_coupling": 0.7}}}, "structure": {"cell": {"a": 2.705, "c": 11.303}, "sites": [["Co", "2a", 0, 0, 0], ["Pd", "4e", 0, 0, 0.3421]], "relaxed_in": "r²SCAN", "starting_structure": "a calculated one from the Alexandria database"}, "ground_state": {"method": "r²SCAN", "program": "dft", "energy_above_hull_meV_per_atom": 0, "magnetic_order": "ferromagnetic"}, "notes_on_the_results": {"notes": ["The values aren't for the structure given, but for the one to which it relaxes again in PBEsol, where its volume is 3.2% smaller. The moments within its atoms' spheres are 5% below the ground state's, and its net moment is 2.65 μB per formula unit, against the ground state's 2.72.", "Any mean free path isn't scaled to the converged plasma energies, and its convergence wasn't checked. With an eighth of the points on the mesh for the Fermi surface, the resistivity differs by up to 1%. For any spin that carries much of the current, the full mesh's density of states is within 3% of the converged one. The phonons' own mesh wasn't refined. At q = (0.5, 0, 0.5) in the reciprocal axes of the cell that is given, where a distortion would double the primitive cell, the phonons are merely interpolated, so an instability there could be missed."]}, "run_times": {"this_property": ["PBEsol single point (3 atoms, 243 k-points, spin-polarised): 5 s on 4 vCPUs (Intel Xeon).", "PBEsol relaxation (3 atoms, 1,125 k-points, spin-polarised, 7 steps): 13 s on 4 vCPUs (Intel Xeon).", "PBEsol relaxation (3 atoms, 5,400 k-points, spin-polarised, 5 steps): 10 s on 16 vCPUs (AMD EPYC).", "PBEsol DFPT electron–phonon coupling with its ground state and Boltzmann resistivity (3 atoms, 972 k-points, 36-point q-mesh, 18,432-point fine k- and q-mesh, spin-polarised): 25 min on 60 vCPUs (Intel Xeon).", "Together these used 25 vCPU-hours."]}}